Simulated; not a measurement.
{"formula": "Na4GeO4", "space_group": "P-1", "property": "orbital make-up of the electronic states", "method": {"name": "r²SCAN, with Löwdin's projections of the states", "program": "our DFT code", "known_error": "In our tests on 61 crystals, our DFT code and VASP agreed within 0.05 eV on a centre and 1 point on a share nine times in ten, but another choice of orbitals often changes a share by 10 to 60% of itself, and typically moves a centre by 0.1 eV, or by 0.3 for an early metal's d and 0.7 for a metal's p."}, "notes": ["Our DFT code projects the states on free atoms' orbitals, made orthogonal by Löwdin's method, and our own script averages over energy, so counts and shares are approximate.", "A shell's centre is the mean energy of the middle 80% of its filled states, over all its element's atoms, and its marks are the means around their 10% and 90% points. Its count includes its share of the bonds, so a formally empty shell has one too.", "What a shell has below the lowest energy that is counted, as in the 2s bands of N, O and F, is left out, so its count can be short.", "Energies are from the valence-band top, and states are counted down to −12 eV, or −17 for Ge 4s. A shell may have gaps between its marks, so its centre is a mean and needn't be a level. Weight in a distant band can pull a mark far out, and the centre too.", "The shares of the highest filled and the lowest empty state are means over any states that are degenerate with them. Those within 0.3 eV can differ, since a flatter band nearby can outweigh that state.", "The remaining notes are on the crystal's structure and ground state.", "The gap in r²SCAN is typically 20 to 30% too narrow, by our tests."], "caution": "Some of these results are doubtful; see the notes after them.", "structure": {"cell": {"a": 5.664, "b": 5.673, "c": 8.563, "alpha": 81.3, "beta": 71.41, "gamma": 68.08}, "sites": [["Na", "2i", 0.0197, 0.2661, 0.4353], ["Na", "2i", 0.1065, 0.7288, 0.1792], ["Na", "2i", 0.2593, 0.2432, 0.013], ["Na", "2i", 0.4483, 0.2399, 0.6038], ["Ge", "2i", 0.343, 0.721, 0.755], ["O", "2i", 0.1401, 0.5305, 0.8047], ["O", "2i", 0.2042, 0.9741, 0.6239], ["O", "2i", 0.3373, 0.4702, 0.3613], ["O", "2i", 0.3518, 0.846, 0.9273]], "relaxed_in": "r²SCAN", "starting_structure": "a calculated one from the Materials Project"}, "values": {"filled_shells": {"Ge 4s": {"electrons_per_atom": 0.5, "centre_eV": -5.66, "lower_mark_eV": -5.7, "upper_mark_eV": -5.6}, "Ge 4p": {"electrons_per_atom": 1.0, "centre_eV": -2.84, "lower_mark_eV": -3.1, "upper_mark_eV": -2.4}, "O 2p": {"electrons_per_atom": 5.2, "centre_eV": -1.18, "lower_mark_eV": -3.5, "upper_mark_eV": -0.1}}, "shares_within_0.3_eV_of_the_valence_band_top_percent": {"O 2p": 98, "the rest": 2}, "shares_within_0.3_eV_of_the_conduction_band_bottom_percent": {"O 2p": 6, "Ge 4s": 3, "Ge 4p": 1, "the rest": 90}, "shares_of_the_highest_filled_state_percent": {"O 2p": 98, "the rest": 1}, "shares_of_the_lowest_empty_state_percent": {"O 2p": 3, "Ge 4s": 3, "Ge 4p": 1, "the rest": 94}}, "ground_state": {"method": "r²SCAN", "program": "our DFT code", "energy_above_hull_meV_per_atom": 0, "magnetic_order": "none"}, "notes_on_the_results": {"notes": ["The rest of the states lies in shells that aren't named, such as most elements' outer s, or in no orbital, as between the atoms. At the conduction-band bottom it is so large that the named shells are a poor description. Most metals' empty p shells aren't projected on, so their neighbours' counts and shares take in part of that weight."]}, "run_times": {"this_property": ["Our DFT code, r²SCAN single point with density of states (18 atoms, 75 k-points, 847-point k-mesh for the density of states): 43 s on 16 vCPUs (AMD EPYC)."]}}